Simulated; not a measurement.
{"formula": "RbPbLaCl6", "space_group": "P-31c", "property": "refractive index and optical absorption", "method": {"name": "r²SCAN+rVV10 by independent particles, moved to HSE06's gap, without excitons, local fields, phonons or spin–orbit coupling", "program": "dft", "known_error": "In our tests on 54 crystals with direct gaps over 1.2 eV, it missed the refractive index measured below the gap by 3% on average, while Abbe numbers were about a quarter too high, and absorption near the edge was often only half the measured."}, "notes": ["If p, d or f levels of Pb form a band edge, spin–orbit coupling mixes them, which can brighten a weak or forbidden transition, though not one that parity forbids. r²SCAN+rVV10 misplaces the f levels of La, so the transitions from or to them are unreliable.", "The onsets share the error of HSE06's gap. In our tests on ten halides of Tl or Pb, HSE06 without spin–orbit coupling missed the measured gap by 0.3 eV on average, either way.", "In our tests on five halides of Tl or Pb, HSE06's gap with the coupling was 0.4 to 1.0 eV narrower than the measured one.", "The remaining notes are on the crystal's structure and ground state.", "Without spin–orbit coupling, the gap in r²SCAN+rVV10 of a halide of Tl or Pb is typically about 10% too narrow.", "With spin–orbit coupling a gap in r²SCAN+rVV10 is usually too narrow, so it needn't be nearer the real one than the gap without."], "caution": "Some of these results are doubtful; see the notes after them.", "structure": {"cell": {"a": 7.501, "c": 13.012}, "sites": [["Rb", "2b", 0, 0, 0], ["Pb", "2c", "1/3", "2/3", 0.25], ["La", "2d", "2/3", "1/3", 0.25], ["Cl", "12i", 0.0092, 0.3741, 0.6303]], "relaxed_in": "r²SCAN+rVV10", "starting_structure": "a calculated one from the Alexandria database"}, "values": {"refractive_index_at_long_wavelengths": 1.71, "electronic_permittivity": 2.93, "refractive_index_at_589_nm": 1.74, "refractive_index_at_589_nm_by_polarisation": {"across c": 1.76, "along c": 1.71}, "birefringence_at_long_wavelengths": 0.044, "birefringence_at_589_nm": 0.048, "abbe_number": 34, "onset_of_direct_absorption_at_1_per_μm_eV": 5.79, "onset_above_band_gap_eV": 0.07, "onset_of_direct_absorption_at_10_per_μm_eV": 5.88, "direct_absorption_at_589_nm_per_μm": 0, "efficiency_of_an_ideal_solar_cell_0.5_μm_thick_by_direct_absorption_percent": 0.0}, "ground_state": {"method": "r²SCAN+rVV10", "program": "dft", "energy_above_hull_meV_per_atom": 94, "magnetic_order": "none"}, "notes_on_the_results": {"notes": ["Every transition is moved up by 1.16 eV, which makes the least direct gap 5.79 eV, as in HSE06. The band gap in HSE06 is 5.72 eV, and without phonons nothing is absorbed between the two.", "The transition across r²SCAN+rVV10's least direct gap, at M, is weak: its Kane energy 2|p|²/m is 0.03 eV, as a mean over polarisations (0.02 across c and 0.05 along c). That is summed over the 2 transitions within about 0.03 eV of the lowest. The first transition at that point whose mean Kane energy is 1 eV or more lies 0.65 eV higher. But absorption is strong just above that gap, so the transition across the least direct gap doesn't describe the edge.", "Up to 13 eV, the mean ε₂, smoothed by 0.1 eV, has peaks of 0.45 at 5.9 eV, 6.0 at 6.6 eV, 6.7 at 7.8 eV and 4.1 at 9.9 eV.", "Spin–orbit coupling, which is left out, narrows the least direct gap by 0.93 eV, and may move the onsets by as much."]}, "run_times": {"this_property": ["HSE06 single point with band energies (18 atoms, 12 k-points, bands at 3 k-points): 46 s on 16 vCPUs (Intel Xeon).", "r²SCAN+rVV10 single point with independent-particle optics (18 atoms, 48 k-points, 208 bands, k·p interpolation between the k-points): 1.9 min on 4 vCPUs (Intel Xeon).", "r²SCAN+rVV10 single point with independent-particle optics (18 atoms, 48 k-points, 1 k-point for the optics, 82 empty bands): 69 s on 4 vCPUs (Intel Xeon).", "Together these used 24 vCPU-minutes."]}}